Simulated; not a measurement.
{"formula": "Y6TeO12", "space_group": "R-3", "property": "point defect", "of": {"defect": "O vacancy", "site": ["O", "18f", 0.0318, 0.2241, 0.4011]}, "method": {"name": "DD-RSH-CAM supercell at one k-point, with the atoms held where r²SCAN left them after a search in PBEsol, and corrected for its size", "program": "VASP 6.6.1, with our DFT code for the band gap and the permittivities, and pydefect 0.10.1 for the correction", "known_error": "Seven anion vacancies' levels were 0.2 eV from measured ones on average."}, "notes": ["Charges from +2 to −2 were calculated, in a supercell of 76 atoms whose images lie 9.8 Å apart. There, at one mean-value k-point, away from Γ, VASP relaxed twelve defect structures with PBEsol, and then, with r²SCAN, the best at each charge that the defect held. A relaxation stops, often at its first step in the second functional, once it is predicted to gain under 4 meV more in the first or 8 meV in the second, and that gain is counted. One that runs out of steps may have up to 50 meV left. The size correction (after Kumagai and Oba) uses a static permittivity of 13.5 to 14.3 by axis. Of two sites it is on the one that is lowest at a charge of +2, by 0.64 eV in PBEsol. Its other charges were started only there, and on another site its levels may differ.", "VASP then ran DD-RSH-CAM on four of the defect's structures and on the perfect cell, with the atoms held. Those are the states that were stable in r²SCAN or might become so, and the hybrid hasn't tested any other charge. The valence-band top is the perfect cell's highest level, moved by r²SCAN's step from its k-point to the true top, and the gap of 6.3 eV is DD-RSH-CAM's by our DFT code. These values leave out spin–orbit coupling, which hardly changes the ground state's gap. DD-RSH-CAM's share of exact exchange falls from 100% at short range to 26% at long range, which is the inverse of the crystal's electronic permittivity, and is half way between at 0.3 Å.", "Only the nearest neighbours are listed, so longer bonds may be left out.", "In our tests on nine oxides of Zn, Cd or main-group metals, DD-RSH-CAM's gap was always wider than the measured one, by 0.7 eV on average. So this gap may be too wide, and levels may lie nearer one edge or both than is given.", "The remaining notes are on the crystal's structure and ground state.", "The gap in r²SCAN is typically 20 to 30% too narrow, by our tests."], "caution": "Some of these results are doubtful; see the notes after them.", "values": {"host_band_gap_eV": 6.27, "stable_charges": null, "transition_levels": [{"charges": "+2/-2", "above_valence_band_eV": null, "below_conduction_band_eV": null}]}, "structure": {"cell": {"a": 9.784, "c": 9.333}, "sites": [["Y", "18f", 0.0415, 0.2532, 0.6441], ["Te", "3a", 0, 0, 0], ["O", "18f", 0.0318, 0.2241, 0.4011], ["O", "18f", 0.0408, 0.185, 0.8888]], "relaxed_in": "r²SCAN", "starting_structure": "a calculated one from the Materials Project"}, "ground_state": {"method": "r²SCAN", "program": "our DFT code", "energy_above_hull_meV_per_atom": 0, "magnetic_order": "none"}, "notes_on_the_results": {"notes": ["As the Fermi level rises through the gap, the defect's charge seems to go from +2 to −2. (+2/−2) isn't settled: at a charge of +1, the search for a trapped electron found only one that has at most a quarter of its orbital on any one atom, and whose depth this method can't give. Such a carrier can still be a small polaron that one atom shares with its neighbours. By r²SCAN or r²SCAN+rVV10, with the self-interaction taken out, most that we examined had over two thirds of their orbital on seven atoms. Whatever that state's energy, the charges +2 and 0 cross 4.40 eV above the valence-band top and 1.87 eV below the conduction-band bottom. The charge of −2 may not be stable at all, since the state at a charge of +1 may lie lower.", "Counting from the valence-band top, the study from r²SCAN's energies, in HSE06's gap of 4.7 eV, has (+2/−2) unsettled at 3.20 eV. Not all of that study's levels are settled.", "At a charge of +2, its 4 nearest Y (at first 2.19 to 2.28 Å away) move by 0.1 to 0.3 Å outwards. At a charge of −2, one O atom nearby moves 1.0 Å, to lie between two empty sites, and then has 3 Y at 2.11 to 2.39 Å, while one other O atom moves 0.5 Å towards the site.", "At a charge of −1, DD-RSH-CAM leaves a force of 1.3 eV/Å, net of any in the perfect cell, on an atom of a localised state that misses being stable by 0.43 eV, so that state might gain up to some tenths of an eV by relaxing.", "These further numbers aren't settled. By DD-RSH-CAM's own states, at +2, 0, −1 and −2, (+2/−2) lies 2.09 eV below the conduction-band bottom."]}, "run_times": {"this_property": ["Our DFT code, r²SCAN DFPT permittivity and Born charges with their ground state (19 atoms, 54 k-points, further k-points of its own for the field's response): 3 s on one H100 GPU.", "Our DFT code, RPA@r²SCAN dielectric matrix at one q-point with its ground state (19 atoms, 4 k-points, 1,076 empty bands, 150 eV screening cutoff): 23 s on 16 vCPUs (AMD EPYC).", "Our DFT code, DD-RSH-CAM single point (19 atoms, 3×3×3 k-mesh): 29 s on 16 vCPUs (AMD EPYC).", "Our DFT code, DD-RSH-CAM's screened stand-in single point with band energies (19 atoms, 3×3×3 k-mesh, bands at 1 k-point): 32 s on 16 vCPUs (AMD EPYC).", "Our DFT code, r²SCAN single point (19 atoms, 54 k-points): 10 s on 4 vCPUs (AMD EPYC).", "Our DFT code, HSE06 single point with band energies (19 atoms, 3×3×3 k-mesh, bands at 1 k-point): 40 s on 16 vCPUs (AMD EPYC).", "Our DFT code, r²SCAN single point with band energies (19 atoms, 100 k-points, bands at 4 k-points): 16 s on 4 vCPUs (AMD EPYC).", "Our DFT code, r²SCAN DFPT Γ-point phonons, permittivity and Born charges with their ground state (19 atoms, 54 k-points, further k-points of its own for the field's response): 41 s on 16 vCPUs (AMD EPYC).", "pydefect, finite-size charge corrections, 20 runs: 2 to 4 s each on 4 vCPUs, summing to 53 s.", "Its runs, timed or not, include those on the perfect crystal, and the semilocal search for the defect's structures."]}}